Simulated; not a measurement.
{"formula": "SrNb2V2O11", "space_group": "Cm", "property": "electronic permittivity and Born charges", "method": {"name": "HSE06 perturbation theory, with the ions held, on the structure from r²SCAN", "program": "dft", "known_error": "In our tests of HSE06 on 19 crystals without moments, the electronic permittivity was typically 2% from the measured one, and at worst 35% too low."}, "notes": ["The indices and the reflectance, at normal incidence, hold well below the gap and above the vibrations, and the polarisability is by Clausius and Mossotti's relation. A single permittivity is a mean over directions, and the single index and the reflectance follow from the mean electronic permittivity. The principal indices are listed lowest first, and the birefringence is their spread.", "Tensors have x along a and y in the plane of a and b, and a Born tensor is that of the atom at its site's listed position, with a row for each direction of the field. An element's sites are numbered in the structure's order.", "The remaining notes are on the crystal's structure and ground state.", "In our tests on thirteen oxides of pentavalent V, the gap in r²SCAN was from 13% narrower than the measured one to 30% wider, and more often wider."], "caution": "Some of these results are doubtful; see the notes after them.", "structure": {"cell": {"a": 9.526, "b": 5.552, "c": 9.504, "beta": 109.22}, "sites": [["Sr", "2a", 0, 0, 0], ["Nb", "2a", 0.0863, 0, 0.3896], ["Nb", "2a", 0.8271, 0, 0.6116], ["V", "2a", 0.3659, 0, 0.185], ["V", "2a", 0.5735, 0, 0.8157], ["O", "2a", 0.2326, 0, 0.2714], ["O", "2a", 0.2718, 0, 1.0063], ["O", "2a", 0.5986, 0, -0.0057], ["O", "2a", 0.7466, 0, 0.7896], ["O", "2a", 0.9269, 0, 0.4687], ["O", "4b", 0.192, 0.2505, 0.5164], ["O", "4b", 0.4745, 0.2593, 0.2262], ["O", "4b", 0.4743, 0.2592, 0.7445]], "relaxed_in": "r²SCAN", "starting_structure": "a calculated one from the Open Quantum Materials Database"}, "values": {"electronic_permittivity": 4.19, "refractive_index": 2.05, "principal_refractive_indices": [1.952, 2.091, 2.093], "birefringence": 0.142, "reflectance_below_the_gap": 0.118, "electronic_polarisability_Å3_per_formula_unit": 29.2, "electronic_permittivity_tensor": [[4.37, 0, 0.01], [0, 4.38, 0], [0.01, 0, 3.81]], "born_charges_e": [{"site": "Sr", "mean": 2.65, "tensor": [[2.57, 0, 0], [0, 2.46, 0], [0.17, 0, 2.93]]}, {"site": "Nb1", "mean": 8.69, "tensor": [[9.32, 0, 1.14], [0, 9.42, 0], [-0.83, 0, 7.34]]}, {"site": "Nb2", "mean": 8.72, "tensor": [[9.32, 0, -0.96], [0, 9.51, 0], [0.93, 0, 7.33]]}, {"site": "V1", "mean": 4.62, "tensor": [[5.05, 0, -0.14], [0, 4.89, 0], [0.07, 0, 3.92]]}, {"site": "V2", "mean": 4.6, "tensor": [[4.87, 0, 0.19], [0, 5.05, 0], [-0.14, 0, 3.89]]}, {"site": "O1", "mean": -2.65, "tensor": [[-5.01, 0, 2.04], [0, -0.95, 0], [1.84, 0, -2.0]]}, {"site": "O2", "mean": -1.61, "tensor": [[-1.17, 0, -0.46], [0, -0.73, 0], [-0.72, 0, -2.93]]}, {"site": "O3", "mean": -1.57, "tensor": [[-0.82, 0, 0.39], [0, -0.97, 0], [0.58, 0, -2.92]]}, {"site": "O4", "mean": -2.69, "tensor": [[-4.98, 0, 1.58], [0, -1.01, 0], [1.03, 0, -2.08]]}, {"site": "O5", "mean": -3.25, "tensor": [[-6.1, 0, 2.95], [0, -1.24, 0], [2.13, 0, -2.41]]}, {"site": "O6", "mean": -3.31, "tensor": [[-2.51, -2.16, -1.51], [-2.18, -5.04, -2.64], [-1.07, -1.87, -2.37]]}, {"site": "O7", "mean": -2.73, "tensor": [[-2.03, -1.84, -0.87], [-1.72, -4.05, -1.55], [-0.47, -1.22, -2.1]]}, {"site": "O8", "mean": -2.73, "tensor": [[-1.99, 1.72, -0.99], [1.85, -4.13, 1.78], [-0.99, 1.39, -2.06]]}]}, "ground_state": {"method": "r²SCAN", "program": "dft", "energy_above_hull_meV_per_atom": 0, "magnetic_order": "none"}, "notes_on_the_results": {"notes": ["The structure's stability wasn't tested in HSE06. In r²SCAN a vibration at Γ is imaginary, at 41i cm⁻¹."]}, "run_times": {"this_property": ["HSE06 single point (16 atoms, 24 k-points): 21 s on 16 vCPUs (AMD EPYC).", "HSE06 DFPT permittivity and Born charges with their ground state (16 atoms, 24 k-points): 9.8 min on 16 vCPUs (AMD EPYC).", "Together these used 2.7 vCPU-hours."]}}